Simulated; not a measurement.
{"formula": "ZrWFe4", "space_group": "F-43m", "property": "relaxed structure and formation energy", "method": {"name": "r²SCAN", "program": "dft", "known_error": "On magnetic metals in our tests, it missed measured formation enthalpies by 0.08 eV per atom and volumes by 2% on average. Its competing phases and elements may have used any of our builds. Put on one zero, their energies agreed within 0.13 meV per atom in nine of ten, but about one magnetic run in fifty ended in another state."}, "notes": ["A learned potential took the relaxation's first steps, and DFT finished it. No distortion of lower symmetry was looked for, except any that an order of spins or orbitals brings, so the crystal may be unstable against one.", "The values with spin–orbit coupling rest on a further run, with no atom moved and the spins started along c. All the others leave it out.", "The hull is built from a list of measured and predicted phases of these elements, in the same method. Most of those were relaxed by a learned potential and then loosely by DFT, which in a few left the potential's cell as it was.", "In our tests the cohesive energies of 22 transition metals missed by 0.4 eV per atom on average, and a compound carries its elements' errors in proportion.", "The states at the Fermi level are averaged over about 0.1 eV.", "The formation energy is relative to ω-Zr (lower in r²SCAN than its usual form), bcc W and ferromagnetic bcc Fe.", "Our list of phases has no other structure of this formula, so none was compared.", "r²SCAN puts the magnetic metals Cr, Fe and Co too low in energy beside many of their compounds, so one that has been made can seem unstable, most of all where that element is among its competing phases. In our tests, the formation energies of CoSb, Co₂P, Zr₂Co, HfCo₂, FeGe, FeSi and Cr₃Si lay about 0.1 to 0.2 eV per atom above measured ones, but those of Pt's alloys with Cr or Fe (CrPt₃, FePt, FePt₃ and Fe₃Pt) lay about as far below.", "r²SCAN can give a metal moments that are too large, or that the real one lacks, and can choose the wrong order."], "structure": {"cell": {"a": 6.929}, "sites": [["Zr", "4a", 0, 0, 0], ["W", "4c", 0.25, 0.25, 0.25], ["Fe", "16e", 0.6243, 0.6243, 0.6243]], "relaxed_in": "r²SCAN", "before_relaxation": {"source": "a calculated one from the Alexandria database", "space_group": "F-43m", "cell": {"a": 6.852}, "sites": [["Zr", "4a", 0, 0, 0], ["W", "4c", 0.25, 0.25, 0.25], ["Fe", "16e", 0.6245, 0.6245, 0.6245]]}}, "values": {"formation_energy_eV_per_atom": 0.05, "energy_above_hull_meV_per_atom": 159, "cohesive_energy_eV_per_atom": 5.34, "band_gap_eV": 0.0, "states_at_fermi_level_per_eV_per_atom": 0.94, "unenhanced_sommerfeld_coefficient_mJ_per_K2_per_mol_of_atoms": 2.21, "density_g_per_cm3": 9.95, "volume_Å3_per_atom": 13.86, "magnetic_order": "ferromagnetic", "kind_of_order_is_decided_in_this_method": true, "net_moment_μB_per_formula_unit": 9.27, "formation_energy_with_spin_orbit_eV_per_atom": 0.053, "band_gap_with_spin_orbit_eV": 0.0, "states_at_fermi_level_with_spin_orbit_per_eV_per_atom": 0.89, "dimensions_of_bonding": 3, "is_polar": false, "nearest_neighbours_Å": {"Fe–Fe": 2.44, "W–Fe": 2.87, "Zr–Fe": 2.87}, "neighbours": {"Zr": "12 Fe at 2.87 Å and 4 W at 3.00 Å", "W": "12 Fe at 2.87 Å and 4 Zr at 3.00 Å", "Fe": "6 Fe (3 at 2.44 and 3 at 2.46 Å), 3 W at 2.87 Å and 3 Zr at 2.87 Å [icosahedron]"}, "lowest_mixture_of_other_formulas": [{"formula": "ZrFe5", "space_group": "F-43m", "share_of_atoms": 0.667, "formation_energy_eV_per_atom": -0.113, "structure_is_by_analogy": true}, {"formula": "ZrFe2", "space_group": "Fd-3m", "share_of_atoms": 0.167, "formation_energy_eV_per_atom": -0.199, "structure_is_from": "the Materials Project"}, {"formula": "W", "share_of_atoms": 0.167}], "energy_above_that_mixture_meV_per_atom": 159}, "run_times": {"relaxation_and_ground_state": ["The learned potential PET-OMat, first guess at the structure, which DFT may not use (6 atoms): 13 s on 4 vCPUs (Intel Xeon).", "r²SCAN single point, 10 runs: from 7 s (6 atoms, 8×8×8 k-mesh, light settings) to 1.7 min (12 atoms, 256 k-points, spin-polarised, light settings) on 4 vCPUs, summing to 5.5 min.", "r²SCAN single point (12 atoms, 512 k-points, spin-polarised): 7 s on 16 vCPUs (AMD EPYC).", "r²SCAN relaxation (6 atoms, 8×8×8 k-mesh, spin-polarised, 5 steps): 25 s on 4 vCPUs (Intel Xeon).", "r²SCAN relaxation, 2 runs (spin-polarised): 12 s (12 atoms, 256 k-points, 6 steps) and 19 s (6 atoms, 432 k-points, 7 steps) on 16 vCPUs (AMD EPYC).", "r²SCAN single point with band energies (6 atoms, 1,024 k-points, bands at 108 k-points, spin-polarised): 35 s on 4 vCPUs (Intel Xeon).", "r²SCAN single point with density of states (6 atoms, 6×6×6 k-mesh, 12×12×12 k-mesh for the density of states, spin-polarised): 11 s on 4 vCPUs (AMD EPYC).", "r²SCAN+SOC single point with density of states (6 atoms, 6×6×6 k-mesh, 12×12×12 k-mesh for the density of states): 20 s on 16 vCPUs (Intel Xeon).", "Together these used 43 vCPU-minutes."]}}